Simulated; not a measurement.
{"material": "amorphous SiO₂/largely crystalline HfO₂ with an oxide layer of 50% Tc and 50% Yb", "family": "dipole layers between amorphous silica and largely crystalline hafnia", "design": {"dopant": "Tc", "codopant": "Yb", "share": 50}, "added_cations_1e14_per_cm2": {"Tc": 3.63, "Yb": 3.63}, "method": "Learned potentials made this structure. NEP89 quenched the two films, and PET-MAD relaxed them, and then, with every mass set to 25 u, melted the middle of the stack at 5000 K, held it at 3200 K for 4.5 ps, cooled it to 1400 K in 9 ps and then to 100 K, and relaxed it. r²SCAN in VASP at 420 eV (PAW, Γ point, dipole correction) then relaxed it for up to 12 steps, towards 0.12 eV/Å. Atoms tagged 0 stayed where the potentials put them, and those tagged 2 moved as one body. A threshold shift is the vacuum step of a blank, which is the same stack with a layer of HfO₂, less this stack's. The learned potential is poor for open 4f shells, so it melted Lu in place of Yb, and only the DFT relaxation tells the two apart. There Yb is trivalent, with its 4f electrons held in the core, so their levels are left out of the gap. In trials with Tc alone, no chain of bonds joined the silica to the hafnia in 8 of 11 cells. The shift of such a cell is that of two separate faces with the oxide between them, and not of a bonded gate stack. Our DFT code has no PAW file of Eu, Gd or Yb with 4f in the core, so VASP calculated these cells. The undoped ones are our DFT code's.", "check_against_measurements": "This method missed its check: for six elements, differences between mean shifts were 0.32 V off, where 0.25 was allowed and predicting no change gives 0.44. That supports a large change's direction, and not its size. The other quantities are unchecked. No measured shift was compared for Tc. No measured shift was compared for Yb.", "limits": "There is no silicon channel, gate metal or fixed charge, and the layer was put at the interface by hand. The potentials have no explicit long-range electrostatics. PET-MAD's energies favour large dipoles more than r²SCAN's do, so it probably exaggerates differences between layers. The slab's free faces can set its gap. The melt's height is fixed by an assumed volume for each oxide, which the added thickness mostly repeats.", "note": "This is one small glass. Its step scatters from glass to glass by 0.6 to 1.2 V, depending on the layer, so only the mean of many is a prediction. A state's shares are of its weight inside VASP's PAW spheres, and another division would give other shares.", "zero_of_the_shifts": "The blank only adds HfO₂ to HfO₂, which should shift nothing, yet its vacuum step lies 0.26 ± 0.05 V from that of the stack with no layer, for an unknown cause. So the zero of these shifts is unsure by about that much, and those from the blank were mostly more negative than the measured ones.", "r2SCAN": {"vacuum_step_hafnia_less_silica_eV": -1.532, "slab_gap_eV": 0.471, "highest_filled_state_shares": {"O": 0.97, "Si": 0.03, "Hf": 0.0, "Tc": 0.0, "Yb": 0.0}, "lowest_empty_state_shares": {"O": 0.33, "Si": 0.01, "Hf": 0.0, "Tc": 0.66, "Yb": 0.0}, "threshold_shift_V": -0.148, "largest_force_left_eV_per_angstrom": 0.59, "dopants": {"Tc": {"effective_coordination_number": 3.9, "oxygen_bond_angstrom": 1.738, "share_of_its_oxygens_on_Si": 0.13, "share_of_its_oxygens_on_Hf": 0.27}, "Yb": {"effective_coordination_number": 4.89, "oxygen_bond_angstrom": 2.184, "share_of_its_oxygens_on_Si": 0.42, "share_of_its_oxygens_on_Hf": 0.58}}, "Si_O_Si_bridges": 39, "oxygens_on_one_Si": 18, "O_O_bonds": 1}, "structure_from_the_learned_potentials": {"cell_angstrom": [10.5, 10.5, 31.0], "elements": "O O Si O O Si O Si Si O O O Si O O O O O O O O O O Si O O O O O Si Si O Si Si O O O O Si O O O O Si Si O Si Si Si O O Si Si O Si O O O Si O O O Si O Si O O Si O O O Si O O Hf O O O Hf O Hf O O O O O O Hf O O Hf O O O O O Hf O Hf O Hf O Hf O Hf Hf O Hf Hf Hf O Hf O O Hf O O Hf O Hf O Hf O O O O O O O O Hf Hf O Hf O O O O Hf O Hf O O O Tc O Yb O O Yb Yb O Tc O O O O O O Tc O O Yb O O O O O O Tc O O", "tags": "1011100100000111101111000110011001011110001000101000001011010010000110101212212112111221121111211222112222122221212121221122122111121112222112121111111111111111111111111111", "positions_angstrom": [[7.177, 7.775, 11.65], [4.267, 9.809, 8.882], [2.972, 1.767, 12.95], [8.428, 3.178, 11.665], [2.777, 2.401, 14.473], [1.011, 0.326, 6.835], [6.202, 9.382, 6.962], [5.896, 0.69, 12.344], [4.406, 6.244, 7.304], [1.91, 1.123, 5.734], [3.037, 5.492, 7.695], [6.726, 3.792, 5.274], [10.164, 8.204, 6.722], [1.284, 7.157, 10.053], [6.849, 0.893, 13.63], [2.561, 2.702, 11.707], [10.103, 2.554, 13.621], [7.624, 4.59, 7.692], [2.345, 7.751, 9.182], [5.482, 9.632, 12.125], [2.587, 6.242, 15.964], [1.982, 9.891, 10.668], [8.337, 10.475, 7.953], [10.288, 6.881, 9.264], [7.386, 8.302, 9.001], [1.794, 3.869, 9.391], [9.188, 9.396, 10.866], [5.408, 3.419, 7.556], [9.9, 5.67, 8.258], [3.562, 5.989, 12.502], [5.79, 8.073, 12.4], [10.489, 1.35, 7.541], [3.357, 1.663, 6.26], [1.93, 3.994, 10.979], [8.288, 2.269, 6.621], [10.394, 1.493, 11.29], [2.904, 5.239, 11.246], [2.182, 3.856, 17.329], [8.195, 8.19, 10.462], [9.252, 4.658, 5.77], [2.946, 2.609, 7.542], [0.332, 9.541, 6.109], [4.507, 1.42, 12.682], [2.288, 4.052, 7.87], [7.985, 3.82, 6.302], [8.599, 2.178, 9.256], [7.55, 2.545, 10.462], [4.647, 9.438, 7.341], [2.617, 9.447, 9.275], [0.233, 6.815, 6.088], [1.908, 10.267, 8.06], [6.268, 4.406, 8.546], [8.918, 1.454, 7.859], [4.84, 5.424, 5.938], [9.978, 2.862, 12.026], [10.433, 8.205, 8.337], [1.124, 1.384, 17.265], [6.526, 3.721, 9.968], [7.622, 9.087, 7.616], [9.157, 6.865, 10.382], [4.16, 0.255, 6.488], [5.475, 5.844, 8.512], [1.938, 2.483, 18.182], [4.175, 7.852, 7.094], [10.364, 5.351, 6.726], [8.543, 8.26, 6.563], [1.026, 4.237, 6.869], [2.05, 7.173, 14.731], [4.669, 7.032, 11.907], [4.233, 2.712, 5.344], [6.644, 1.31, 11.024], [5.255, 3.833, 5.96], [5.277, 8.016, 16.586], [6.757, 0.8, 25.665], [6.799, 2.675, 21.595], [6.76, 4.3, 25.675], [1.506, 0.798, 25.666], [0.406, 0.904, 22.031], [2.801, 9.541, 25.297], [3.832, 9.769, 20.981], [7.741, 1.169, 15.35], [9.527, 2.548, 23.906], [5.768, 0.876, 22.04], [0.949, 9.669, 20.026], [10.415, 8.105, 17.412], [9.198, 7.8, 25.718], [6.805, 6.047, 23.714], [4.338, 5.882, 21.587], [8.109, 9.273, 21.199], [6.802, 9.55, 23.708], [6.172, 9.43, 21.444], [2.774, 9.084, 17.813], [10.047, 9.846, 13.671], [3.217, 1.893, 21.44], [6.806, 2.557, 23.712], [7.206, 4.539, 18.01], [9.742, 8.731, 15.35], [1.554, 6.044, 23.714], [2.804, 2.544, 25.299], [6.758, 7.801, 25.667], [2.056, 9.14, 21.627], [8.31, 1.603, 20.773], [8.053, 9.547, 25.292], [4.274, 9.543, 23.906], [0.14, 0.798, 24.192], [8.054, 2.546, 25.296], [0.209, 4.309, 22.076], [8.054, 6.047, 25.299], [2.802, 6.042, 25.301], [0.139, 7.797, 24.193], [3.947, 7.794, 25.724], [0.324, 10.183, 11.782], [3.952, 4.292, 25.726], [5.875, 7.859, 14.028], [5.388, 7.794, 24.196], [0.804, 6.058, 19.497], [4.276, 6.045, 23.913], [1.507, 2.776, 21.526], [1.505, 7.794, 25.669], [0.143, 4.298, 24.196], [2.716, 4.687, 21.395], [0.577, 9.912, 17.989], [9.198, 0.795, 25.717], [9.525, 9.548, 23.9], [5.461, 4.253, 22.1], [3.946, 0.789, 25.719], [1.556, 2.554, 23.712], [8.298, 9.981, 16.027], [1.117, 2.705, 19.577], [3.326, 1.69, 18.539], [9.555, 10.497, 20.786], [5.393, 4.297, 24.2], [5.401, 5.82, 19.802], [4.331, 1.063, 20.102], [6.704, 1.706, 16.825], [4.278, 2.547, 23.912], [1.552, 9.545, 23.71], [9.202, 4.295, 25.72], [5.388, 0.795, 24.194], [0.388, 7.862, 22.069], [1.083, 6.031, 21.392], [1.509, 4.297, 25.674], [9.349, 0.145, 18.767], [9.526, 6.047, 23.91], [3.86, 9.13, 16.446], [4.029, 4.964, 13.629], [3.373, 4.243, 15.468], [5.427, 7.656, 22.048], [2.806, 7.286, 21.386], [7.311, 1.089, 18.721], [0.89, 1.216, 14.911], [5.974, 10.204, 19.547], [7.1, 5.41, 19.441], [2.893, 8.614, 15.0], [7.784, 4.452, 20.727], [0.411, 4.122, 11.58], [0.726, 9.906, 15.94], [5.901, 2.405, 19.84], [5.604, 5.35, 15.782], [6.358, 6.873, 15.552], [0.955, 4.36, 14.83], [4.415, 0.165, 16.108], [0.848, 6.124, 17.485], [2.388, 6.901, 13.198], [8.054, 7.2, 15.744], [1.889, 0.548, 13.095], [9.361, 2.408, 15.874], [7.976, 6.82, 19.253], [8.678, 4.788, 14.217], [9.809, 4.054, 15.208], [9.702, 4.917, 16.729], [0.459, 7.18, 14.899]]}, "structure_after_r2SCAN": {"cell_angstrom": [10.5, 10.5, 31.0], "elements": "O O Si O O Si O Si Si O O O Si O O O O O O O O O O Si O O O O O Si Si O Si Si O O O O Si O O O O Si Si O Si Si Si O O Si Si O Si O O O Si O O O Si O Si O O Si O O O Si O O Hf O O O Hf O Hf O O O O O O Hf O O Hf O O O O O Hf O Hf O Hf O Hf O Hf Hf O Hf Hf Hf O Hf O O Hf O O Hf O Hf O Hf O O O O O O O O Hf Hf O Hf O O O O Hf O Hf O O O Tc O Yb O O Yb Yb O Tc O O O O O O Tc O O Yb O O O O O O Tc O O", "tags": "1011100100000111101111000110011001011110001000101000001011010010000110101212212112111221121111211222112222122221212121221122122111121112222112121111111111111111111111111111", "positions_angstrom": [[7.285, 7.84, 11.685], [4.267, 9.809, 8.882], [3.203, 2.027, 12.88], [8.512, 3.356, 11.645], [3.161, 2.888, 14.311], [1.011, 0.326, 6.835], [6.202, 9.382, 6.962], [6.058, 0.775, 12.358], [4.406, 6.244, 7.304], [1.91, 1.123, 5.734], [3.037, 5.492, 7.695], [6.726, 3.792, 5.274], [10.164, 8.204, 6.722], [1.262, 7.224, 10.08], [7.051, 0.936, 13.615], [2.917, 2.862, 11.538], [9.918, 2.659, 13.796], [7.624, 4.59, 7.692], [2.345, 7.769, 9.213], [5.615, 9.744, 12.107], [3.226, 6.736, 15.656], [2.05, 9.935, 10.69], [8.337, 10.475, 7.953], [10.288, 6.881, 9.264], [7.386, 8.302, 9.001], [1.734, 3.896, 9.385], [9.263, 9.43, 10.766], [5.408, 3.419, 7.556], [9.9, 5.67, 8.258], [3.622, 6.227, 12.261], [5.875, 8.183, 12.349], [10.489, 1.35, 7.541], [3.357, 1.663, 6.26], [2.032, 4.052, 10.949], [8.288, 2.269, 6.621], [10.331, 1.516, 11.454], [2.918, 5.383, 11.105], [2.69, 4.513, 17.14], [8.242, 8.216, 10.436], [9.252, 4.658, 5.77], [2.946, 2.609, 7.542], [0.332, 9.541, 6.109], [4.696, 1.515, 12.726], [2.288, 4.052, 7.87], [7.985, 3.82, 6.302], [8.599, 2.178, 9.256], [7.631, 2.643, 10.47], [4.647, 9.438, 7.341], [2.636, 9.467, 9.277], [0.233, 6.815, 6.088], [1.908, 10.267, 8.06], [6.268, 4.406, 8.546], [8.918, 1.454, 7.859], [4.84, 5.424, 5.938], [9.996, 2.917, 12.146], [10.433, 8.205, 8.337], [1.987, 1.935, 17.103], [6.551, 3.768, 9.984], [7.622, 9.087, 7.616], [9.166, 6.863, 10.386], [4.16, 0.255, 6.488], [5.475, 5.844, 8.512], [2.707, 3.115, 18.0], [4.175, 7.852, 7.094], [10.364, 5.351, 6.726], [8.543, 8.26, 6.563], [1.026, 4.237, 6.869], [2.351, 7.506, 14.49], [4.706, 7.296, 11.695], [4.233, 2.712, 5.344], [6.786, 1.39, 11.049], [5.255, 3.833, 5.96], [5.69, 8.252, 16.421], [7.963, 1.886, 25.367], [7.794, 3.769, 21.191], [7.966, 5.386, 25.377], [2.712, 1.884, 25.368], [1.682, 1.909, 21.754], [4.007, 10.627, 24.998], [4.734, 10.95, 20.687], [8.241, 1.674, 14.956], [10.733, 3.634, 23.608], [6.9, 1.968, 21.72], [1.904, 10.69, 19.685], [10.965, 8.722, 17.368], [10.404, 8.886, 25.42], [8.011, 7.133, 23.415], [5.41, 7.04, 21.397], [9.387, 10.625, 20.979], [8.008, 10.636, 23.41], [7.468, 10.552, 21.196], [3.269, 9.357, 17.293], [10.348, 9.534, 13.476], [4.482, 3.204, 21.003], [8.012, 3.642, 23.413], [7.643, 6.126, 17.298], [10.143, 9.16, 15.387], [2.76, 7.13, 23.415], [4.01, 3.63, 25.001], [7.964, 8.887, 25.369], [3.025, 10.256, 21.327], [9.415, 2.906, 20.385], [9.259, 10.633, 24.994], [5.48, 10.629, 23.608], [1.346, 1.884, 23.894], [9.26, 3.632, 24.998], [1.398, 5.354, 21.785], [9.26, 7.133, 25.0], [4.008, 7.128, 25.003], [1.345, 8.883, 23.894], [5.153, 8.88, 25.425], [0.365, 10.184, 11.708], [5.158, 5.378, 25.427], [5.91, 7.952, 13.994], [6.594, 8.88, 23.898], [1.932, 7.024, 19.267], [5.482, 7.13, 23.615], [2.707, 3.833, 21.289], [2.711, 8.88, 25.37], [1.349, 5.383, 23.898], [3.867, 5.787, 21.163], [1.264, 10.504, 17.767], [10.404, 1.88, 25.419], [10.731, 10.634, 23.602], [6.654, 5.406, 21.78], [5.152, 1.875, 25.421], [2.762, 3.64, 23.414], [8.836, 10.616, 15.869], [1.956, 3.289, 19.454], [4.232, 2.586, 18.213], [10.716, 11.904, 20.384], [6.599, 5.382, 23.902], [6.207, 6.992, 19.493], [5.375, 2.062, 19.736], [7.352, 2.466, 16.44], [5.484, 3.633, 23.614], [2.758, 10.631, 23.411], [10.408, 5.381, 25.421], [6.594, 1.88, 23.895], [1.5, 8.896, 21.799], [2.24, 7.101, 21.161], [2.715, 5.383, 25.376], [10.215, 1.043, 18.449], [10.732, 7.133, 23.611], [4.293, 9.313, 15.888], [4.25, 5.309, 13.399], [3.963, 4.64, 15.289], [6.624, 8.794, 21.736], [3.915, 8.41, 21.144], [8.271, 2.065, 18.277], [1.296, 1.953, 14.973], [7.067, 11.205, 19.316], [7.829, 6.7, 18.909], [3.179, 9.01, 14.528], [8.649, 5.584, 19.926], [0.612, 4.047, 11.78], [1.068, 10.545, 15.721], [6.95, 3.398, 19.427], [6.009, 5.559, 15.436], [6.784, 7.096, 15.462], [1.1, 4.615, 14.786], [4.942, 0.321, 15.706], [1.61, 6.804, 17.312], [2.421, 7.11, 12.97], [8.365, 7.777, 15.377], [1.976, 0.998, 13.159], [9.887, 2.95, 16.269], [8.639, 8.168, 18.92], [8.801, 5.094, 14.673], [10.102, 4.571, 15.6], [10.263, 5.574, 16.988], [0.884, 7.502, 15.114]]}, "run_times": ["melt and quench of 2 cells with the learned potential PET-MAD, 64 runs (172 atoms): 3,918 to 6,129 s each on 4 vCPUs (AMD EPYC).", "r²SCAN relaxation in VASP, 125 runs (172 atoms): 1,512 to 23,569 s each on 16 vCPUs (AMD EPYC, Intel Xeon).", "HSE06 single point in VASP, 4 runs (172 atoms): 1,584 to 2,868 s each on 16 vCPUs (AMD EPYC).", "r²SCAN relaxation in VASP, with no result as it passed its time limit, 2 runs: 24,004 s each on 16 vCPUs (AMD EPYC)."]}